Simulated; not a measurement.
{"formula": "Sr2Sb2O2Se3", "space_group": "C2/m", "property": "point defect", "of": {"defect": "Nd on Sr's site"}, "method": {"name": "HSE06 supercell at one k-point, with the atoms held where r²SCAN left them after a search in PBEsol, and corrected for its size, with the 4f electrons of Nd held in the core, as many as Nd³⁺ has", "program": "VASP 6.6.1, with our DFT code for the band gap and the permittivities, our DFT code for the step to the valence-band top, and pydefect 0.10.1 for the correction", "known_error": "This sort of defect wasn't checked systematically, but donors' levels deeper than 0.1 eV were 0.3 eV from measured ones on average, and anion vacancies' 0.5 eV; any level at which the 4f shell of Nd gains or loses an electron is missing, and so is any charge that needs one. Any check of this hybrid's levels against measurement, here or in the notes, used r²SCAN's step from the supercell's highest filled level to the valence-band top. None was repeated with the hybrid's own step, which is used here. That step is calculated in our DFT code, and is taken to be the same in VASP."}, "notes": ["This Nd has its usual valence at a charge of +1, so at −1 the last electrons may be trapped on the host's atoms beside it. Only the nearest neighbours are listed, so longer bonds may be left out.", "The remaining notes are on the crystal's structure and ground state.", "A measured crystal that otherwise matches it is reported with a distortion to a lower symmetry, which the calculated one lacks."], "caution": "Some of these results are doubtful; see the notes after them.", "structure": {"cell": {"a": 13.393, "b": 4.036, "c": 9.559, "beta": 123.41}, "sites": [["Sr", "4i", 0.1022, 0, 0.3938], ["Sb", "4i", 0.3082, 0, 0.8553], ["O", "4i", 0.3137, 0, 0.6547], ["Se", "2a", 0, 0, 0], ["Se", "4i", 0.3686, 0, 0.2966]], "relaxed_in": "r²SCAN", "starting_structure": "a measured one from the Crystallography Open Database"}, "values": {"host_band_gap_eV": 1.16, "stable_charges": [1, -1], "transition_levels": [{"charges": "+1/-1", "above_valence_band_eV": 0.76, "below_conduction_band_eV": 0.4}]}, "ground_state": {"method": "r²SCAN", "program": "our DFT code", "energy_above_hull_meV_per_atom": 0, "magnetic_order": "none"}, "notes_on_the_results": {"notes": ["By its imaginary polar vibration the perfect crystal would distort at 0 K, and these numbers are for the undistorted form.", "Charges from +1 to −1 were calculated, in a supercell of 54 atoms whose images lie 10.1 Å apart. There, at one mean-value k-point, away from Γ, VASP relaxed eleven defect structures with PBEsol, and then, with r²SCAN, the best at each charge that the defect held. A relaxation stops, often at its first step in the second functional, once it is predicted to gain under 4 meV more in the first or 8 meV in the second, and that gain is counted. One that runs out of steps may have up to 50 meV left. The size correction (after Kumagai and Oba) uses a static permittivity taken as 9 to over 200 by axis. In our DFT code's perturbation theory with r²SCAN a polar vibration is imaginary, at 20i cm⁻¹, so the crystal has no static permittivity of its own, and that vibration is taken as real and very soft.", "VASP then ran HSE06 on two of the defect's structures and on the perfect cell, with the atoms held. Those are the states that were stable in r²SCAN or might become so, and the hybrid hasn't tested any other charge. The valence-band top is the perfect cell's highest level, moved by HSE06's own step from its k-point to the true top, and the gap of 1.2 eV is HSE06's by our DFT code. These values leave out spin–orbit coupling, which narrows the ground state's gap by 0.06 eV. The step from the perfect cell's highest filled level to the valence-band top is 0.39 eV, by two HSE06 runs in our DFT code on r²SCAN's structures: the perfect supercell at its one k-point, and the crystal's own cell on a k-mesh. Having only one k-point shifts that level, usually downwards through the exact exchange, and counting the step from it cancels that error.", "As the Fermi level rises through the gap, the defect's charge goes from +1 to −1. (+1/−1) lies 0.76 eV above the valence-band top and 0.40 eV below the conduction-band bottom. It takes more than one electron at once (negative U), and there the charge 0 lies 0.40 eV higher by a hydrogen-like estimate.", "Counting from the valence-band top, the study from r²SCAN's energies, in the same gap, has (+1/−1) at 0.86 eV.", "At a charge of +1, it has 3 O at 2.34 to 2.41 Å and 5 Se at 3.17 to 3.36 Å, where Sr had 3 O at 2.48 to 2.54 Å and 5 Se at 3.22 to 3.42 Å. At a charge of −1, it has 3 O at 2.33 to 2.37 Å and 4 Se at 3.05 to 3.49 Å, where Sr had 3 O at 2.48 to 2.54 Å and 5 Se at 3.22 to 3.42 Å (of which 1 Se is now 3.71 Å away), and one Se atom has moved 0.8 Å off its site.", "The 4f electrons of Nd are held in the core, so any band edge, level or trapping that they would bring is left out. At a charge of −1 the extra electrons spread widely from each of the search's usual starting structures that settled in PBEsol, whose conduction band lies too low. So four distorted starting structures were relaxed again at a k-point where that band lies 0.60 eV higher. The lowest structure that kept those electrons localised was relaxed in r²SCAN at the usual k-point, and kept them there too.", "The remaining notes are on the crystal's structure and ground state.", "The crystal's relaxation began in space group P2_1/c with 18 atoms in the primitive cell, and ended within 0.03 Å of the higher symmetry of space group C2/m.", "Without spin–orbit coupling, a narrow gap in r²SCAN of a compound of Sb, Te, Hg or Tl can be too wide as well as too narrow."]}, "run_times": {"this_property": ["Our DFT code, r²SCAN single point (9 atoms, 48 k-points): 10 s on 4 vCPUs (Intel Xeon).", "Our DFT code, HSE06 single point with band energies (9 atoms, 81 k-points, bands at 6 k-points): 98 s on 16 vCPUs (AMD EPYC).", "Our DFT code, r²SCAN single point with band energies (9 atoms, 108 k-points, bands at 4 k-points): 15 s on 4 vCPUs (Intel Xeon).", "Our DFT code, r²SCAN DFPT Γ-point phonons, permittivity and Born charges with their ground state (9 atoms, 108 k-points, 375-point k-mesh for the density and further k-points of its own for the field's response): 1.9 min on 16 vCPUs (AMD EPYC).", "Our DFT code, r²SCAN DFPT Γ-point phonons with their ground state (9 atoms, 432 k-points): 68 s on 16 vCPUs (AMD EPYC).", "pydefect, finite-size charge corrections, 13 runs: 2 to 5 s each on 4 vCPUs, summing to 47 s.", "Our DFT code, HSE06 single point of the perfect supercell for the step to the valence-band top (54 atoms, 1 k-point): 60 s on 16 vCPUs (Intel Xeon).", "Our DFT code, HSE06 single point with band edges for the step to the valence-band top (9 atoms, 112 k-points): 82 s on 16 vCPUs (Intel Xeon).", "Its runs, timed or not, include those on the perfect crystal, and the semilocal search for the defect's structures."]}}